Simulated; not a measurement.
{"formula": "LiCmTiO4", "space_group": "P4/nmm", "property": "band gap", "method": {"name": "HSE06, without phonons or spin–orbit coupling, but for the values that name the coupling", "program": "dft", "known_error": "We have no test on such magnets, and in our tests on four magnetic dioxides of actinides HSE06 missed the measured gap by 0.3 eV on average."}, "notes": ["Whether the gap is direct is judged in the zone of the magnetic cell, which is twice as large as the crystal's primitive cell and folds its bands.", "That is with the moments along c, and is only an estimate, since a magnet's band edges may be other states in the two methods.", "The remaining notes are on the crystal's structure and ground state.", "Nearly all the compounds of Cm from which the hull is built are copies of like elements' compounds, so a missing competing phase is likelier than usual.", "r²SCAN can choose the wrong magnetic order, or give one to a crystal that really has none."], "values": {"band_gap_eV": 3.34, "gap_type": "direct", "least_direct_gap_eV": 3.34, "band_gap_with_spin_orbit_eV": 3.02}, "structure": {"origin_choice": 2, "cell": {"a": 3.71, "c": 12.065}, "sites": [["Li", "2a", 0.75, 0.25, 0], ["Cm", "2c", 0.25, 0.25, 0.3844], ["Ti", "2c", 0.25, 0.25, 0.7907], ["O", "2c", 0.25, 0.25, 0.5753], ["O", "2c", 0.25, 0.25, 0.9384], ["O", "4f", 0.75, 0.25, 0.2502]], "relaxed_in": "r²SCAN", "starting_structure": "a guess, made by putting other elements into another crystal's structure, with its cell estimated from like compounds, by learned potentials and a fit to DFT's volumes"}, "ground_state": {"method": "r²SCAN", "program": "dft", "energy_above_hull_meV_per_atom": 21, "band_gap_eV": 1.89, "band_gap_with_spin_orbit_eV": 1.57, "magnetic_order": "antiferromagnetic"}, "notes_on_the_results": {"notes": ["The gap with spin–orbit coupling is HSE06's, less the 0.32 eV that the coupling takes from the gap in r²SCAN on this structure."]}, "run_times": {"this_property": ["HSE06 single point (28 atoms, 32 k-points, spin-polarised): 10 min on 16 vCPUs (Intel Xeon)."]}}